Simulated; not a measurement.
{"formula": "Sr2Rh2Cu15", "space_group": "R-3m", "property": "electric field gradients and quadrupole couplings", "method": {"name": "r²SCAN", "program": "dft", "known_error": "In our tests on 74 crystals, 83 quadrupole couplings of various elements lay typically 10% from the measured ones, and within 25% four times in five, though small ones can be far off."}, "notes": ["The gradients are for atoms at rest. Vzz is the tensor's principal value of largest size. A coupling is the size of eQVzz/h, for the isotope's tabulated quadrupole moment Q (Stone, IAEA, INDC(NDS)-0833, 2021). A site's number counts its element's sites in the structure's order."], "caution": "Some of these results are doubtful; see the notes after them.", "values": {"sites": {"Sr": {"Vzz_1e21_V_per_m2": -0.28, "asymmetry": 0.0, "isotope": "87Sr", "quadrupole_coupling_size_MHz": 2.06, "highest_NQR_line_MHz": 0.343}, "Rh": {"Vzz_1e21_V_per_m2": 3.15, "asymmetry": 0.0}, "Cu1": {"Vzz_1e21_V_per_m2": 3.15, "asymmetry": 0.4, "Vzz_axis": "at 53° to its shortest bond (to Cu)", "isotope": "63Cu", "quadrupole_coupling_size_MHz": 16.7, "highest_NQR_line_MHz": 8.59}, "Cu2": {"Vzz_1e21_V_per_m2": 2.72, "asymmetry": 0.82, "Vzz_axis": "at right angles to c", "isotope": "63Cu", "quadrupole_coupling_size_MHz": 14.5, "highest_NQR_line_MHz": 8.02}, "Cu3": {"Vzz_1e21_V_per_m2": 2.55, "asymmetry": 0.67, "Vzz_axis": "at 75° to its shortest bond (to Cu)", "isotope": "63Cu", "quadrupole_coupling_size_MHz": 13.6, "highest_NQR_line_MHz": 7.29}}}, "structure": {"cell": {"a": 8.637, "c": 12.527}, "sites": [["Sr", "6c", 0, 0, 0.3425], ["Rh", "6c", 0, 0, 0.1006], ["Cu", "9d", 0.5, 0, 0.5], ["Cu", "18f", 0.2871, 0, 0], ["Cu", "18h", 0.1639, 0.8361, 0.1785]], "relaxed_in": "r²SCAN", "starting_structure": "a calculated one from the Alexandria database"}, "ground_state": {"method": "r²SCAN", "program": "dft", "energy_above_hull_meV_per_atom": 54, "magnetic_order": "none"}, "notes_on_the_results": {"notes": ["By Löwdin's projections, Cu1's d orbitals hold 9.76 electrons, and dxy + dx²−y² − (dxz + dyz)/2 − dz² is −0.01, with z along the axis of Vzz; Cu2's d orbitals hold 9.79 electrons, and dxy + dx²−y² − (dxz + dyz)/2 − dz² is −0.01, with z along the axis of Vzz; Cu3's d orbitals hold 9.78 electrons, and dxy + dx²−y² − (dxz + dyz)/2 − dz² is −0.01, with z along the axis of Vzz. These counts move charge from anions to cations, so they compare only between sites with like neighbours, and to about 0.03 electron. A positive imbalance makes Vzz more positive, but uneven p orbitals, which aren't counted, often outweigh it.", "At Sr and Rh, a coarser mesh of k-points may change the gradient by up to a quarter, or by 0.04 × 10²¹ V/m² where it is small.", "Where the asymmetry is near 1, Vzz's sign and axis say little."]}, "run_times": {"this_property": ["r²SCAN single point with electric field gradients, 2 runs (19 atoms): 39 s (864 k-points) and 43 s (400 k-points) on 16 vCPUs (Intel Xeon).", "r²SCAN single point (19 atoms, 400 k-points): 46 s on 16 vCPUs (Intel Xeon).", "Together these used 34 vCPU-minutes."]}}